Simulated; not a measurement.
{"formula": "Ti4Ni15Cu", "space_group": "P4/mmm", "property": "Bader charges", "method": {"name": "r²SCAN, with Bader's analysis of the density", "program": "our DFT code", "known_error": "In our tests on over 100 crystals, our DFT code's and VASP's mean charges of an element differed by 0.01 e in the median, and by about 0.3 e at most, in perchlorates, where our DFT code's match a calculation with all the electrons."}, "notes": ["Sites are numbered by element in the order of the structure's list, and are given only where an element's atoms differ by 0.05 e or more.", "A Bader charge is not an oxidation state: in a salt it's usually smaller, and in an alloy it also counts how the atoms share the space.", "Our own script averages the atoms' charges, and gives any maximum of the density on a bond between two like atoms of a non-metal or metalloid to those atoms.", "Electrons between the atoms, as in an electride, count as an atom's unless the density has a maximum there.", "The remaining notes are on the crystal's structure and ground state.", "r²SCAN can give a metal moments that are too large, or that the real one lacks, and can choose the wrong order."], "caution": "The crystal's structure or ground state is in some doubt; see the notes after the results.", "structure": {"cell": {"a": 3.561, "c": 17.752}, "sites": [["Ti", "2g", 0, 0, 0.1951], ["Ti", "2g", 0, 0, 0.3988], ["Ni", "1c", 0.5, 0.5, 0], ["Ni", "2e", 0, 0.5, 0.5], ["Ni", "2h", 0.5, 0.5, 0.1987], ["Ni", "2h", 0.5, 0.5, 0.3996], ["Ni", "4i", 0, 0.5, 0.0973], ["Ni", "4i", 0, 0.5, 0.299], ["Cu", "1a", 0, 0, 0]], "relaxed_in": "r²SCAN", "starting_structure": "a calculated one from the Alexandria database"}, "values": {"mean_charges_e": {"Ti": 1.45, "Ni": -0.39, "Cu": 0.02}, "charges_of_unlike_sites_e": {"Ni1": -0.01, "Ni2": -0.48, "Ni3": -0.47, "Ni4": -0.49, "Ni5": -0.27, "Ni6": -0.47}, "mean_basin_volumes_Å3": {"Ti": 8.8, "Ni": 11.9, "Cu": 10.7}}, "ground_state": {"method": "r²SCAN", "program": "our DFT code", "energy_above_hull_meV_per_atom": 19, "magnetic_order": "ferromagnetic", "kind_of_order_is_decided_in_this_method": false}, "notes_on_the_results": {"notes": ["The remaining notes are on the crystal's structure and ground state.", "The magnetic order is undecided, since the lowest states are too close to rank with confidence."]}, "run_times": {"this_property": ["Our DFT code, r²SCAN single point with Bader charges (20 atoms, 968 k-points, spin-polarised): 3.2 min on 16 vCPUs (Intel Xeon)."]}}